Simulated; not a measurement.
{"formula": "Y3Pd4Al7", "space_group": "C2/m", "property": "electric field gradients and quadrupole couplings", "method": {"name": "r²SCAN", "program": "our DFT code", "known_error": "In our tests on 74 crystals, 83 quadrupole couplings of various elements lay typically 10% from the measured ones, and within 25% four times in five, though small ones can be far off."}, "notes": ["The gradients are for atoms at rest. Vzz is the tensor's principal value of largest size. A coupling is the size of eQVzz/h, for the isotope's tabulated quadrupole moment Q (Stone, IAEA, INDC(NDS)-0833, 2021). A site's number counts its element's sites in the structure's order."], "caution": "Some of these results are doubtful; see the notes after them.", "structure": {"cell": {"a": 15.612, "b": 4.266, "c": 9.413, "beta": 125.14}, "sites": [["Y", "2a", 0, 0, 0], ["Y", "4i", 0.3069, 0, 0.3055], ["Pd", "4i", 0.1177, 0, 0.8404], ["Pd", "4i", 0.3377, 0, 0.714], ["Al", "2c", 0, 0, 0.5], ["Al", "4i", 0.1491, 0, 0.4188], ["Al", "4i", 0.3192, 0, 0.9751], ["Al", "4i", 0.4962, 0, 0.7056]], "relaxed_in": "r²SCAN", "starting_structure": "a calculated one from the Alexandria database"}, "values": {"sites": {"Y1": {"Vzz_1e21_V_per_m2": 5.72, "asymmetry": 0.29}, "Y2": {"Vzz_1e21_V_per_m2": 4.85, "asymmetry": 0.52}, "Pd1": {"Vzz_1e21_V_per_m2": -5.43, "asymmetry": 0.87, "isotope": "105Pd", "quadrupole_coupling_size_MHz": 86.6, "highest_NQR_line_MHz": 23.4}, "Pd2": {"Vzz_1e21_V_per_m2": 3.95, "asymmetry": 0.42, "isotope": "105Pd", "quadrupole_coupling_size_MHz": 63.0, "highest_NQR_line_MHz": 18.3}, "Al1": {"Vzz_1e21_V_per_m2": -1.7, "asymmetry": 0.54, "Vzz_axis": "at 30° to its shortest bond (to Pd)", "isotope": "27Al", "quadrupole_coupling_size_MHz": 6.03, "highest_NQR_line_MHz": 1.72}, "Al2": {"Vzz_1e21_V_per_m2": 2.42, "asymmetry": 0.13, "Vzz_axis": "at 82° to its shortest bond (to Pd)", "isotope": "27Al", "quadrupole_coupling_size_MHz": 8.57, "highest_NQR_line_MHz": 2.56}, "Al3": {"Vzz_1e21_V_per_m2": 1.31, "asymmetry": 0.26, "Vzz_axis": "at 87° to its shortest bond (to Pd)", "isotope": "27Al", "quadrupole_coupling_size_MHz": 4.64, "highest_NQR_line_MHz": 1.38}, "Al4": {"Vzz_1e21_V_per_m2": -1.94, "asymmetry": 0.71, "Vzz_axis": "at 29° to its shortest bond (to Pd)", "isotope": "27Al", "quadrupole_coupling_size_MHz": 6.86, "highest_NQR_line_MHz": 1.9}}}, "ground_state": {"method": "r²SCAN", "program": "our DFT code", "energy_above_hull_meV_per_atom": 30, "magnetic_order": "none"}, "notes_on_the_results": {"notes": ["By Löwdin's projections, Al1's p orbital along the axis of Vzz holds 0.87 electrons, and the two across it 0.72 each on average; Al2's p orbital along the axis of Vzz holds 0.66 electrons, and the two across it 0.81 each on average; Al4's p orbital along the axis of Vzz holds 0.85 electrons, and the two across it 0.75 each on average. These counts move charge from anions to cations, so they compare only between sites with like neighbours, and to about 0.03 electron. In our tests an imbalance of under 0.2 electron followed the gradient poorly.", "The gradient at Pd1 and Pd2 is what is left of large parts that cancel. In our repeats of gradients over 0.3 × 10²¹ V/m² that passed our other checks, our DFT code's and VASP's sizes differed by over a quarter at 3 of 36 sites of Pd and 12 of 55 of Pt.", "At Y1, Y2, Pd1 and Pd2, a coarser mesh of k-points may change the gradient by up to a quarter, or by 0.04 × 10²¹ V/m² where it is small.", "Where the asymmetry is near 1, Vzz's sign and axis say little."]}, "run_times": {"this_property": ["Our DFT code, r²SCAN single point with electric field gradients, 2 runs (14 atoms): 11 s (400 k-points) and 17 s (768 k-points) on 16 vCPUs (AMD EPYC).", "Our DFT code, r²SCAN single point (14 atoms, 400 k-points): 18 s on 16 vCPUs (AMD EPYC).", "Together these used 12 vCPU-minutes."]}}